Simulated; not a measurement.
{"formula": "SrCaLaSbO6", "space_group": "Pc", "property": "piezoelectric response", "method": {"name": "r²SCAN, from the Berry phases and stresses of strained cells, the Born charges and the vibrations at Γ, at 0 K", "program": "dft", "known_error": "In our tests of r²SCAN on three crystals like wurtzite, d₃₃ was 2 to 20% from the measured one, and a soft crystal's coefficients, or those whose electrons' and atoms' parts largely cancel, can be much further off."}, "notes": ["The coefficients are the independent ones of one domain, in Voigt's notation, with x along a and y in the plane of a and b. e is for a held strain, and d for a free crystal. Both change sign in the inverted crystal.", "The values leave out spin–orbit coupling.", "The remaining notes are on the crystal's structure and ground state.", "The gap in r²SCAN is typically 20 to 30% too narrow, by our tests."], "structure": {"cell": {"a": 5.767, "b": 5.931, "c": 10.051, "beta": 124.88}, "sites": [["Sr", "2a", 0, 0.2077, 0], ["Ca", "2a", 0.2615, 0.2449, 0.7501], ["La", "2a", 0.5228, 0.3019, 0.4978], ["Sb", "2a", 0.7616, 0.2488, 0.2505], ["O", "2a", 0.0984, 0.2163, 0.4804], ["O", "2a", 0.4425, 0.291, 0.0194], ["O", "2a", 0.5315, 0.0674, 0.3018], ["O", "2a", 0.6254, 0.481, 0.8066], ["O", "2a", 0.878, 0.0326, 0.6934], ["O", "2a", 0.9918, 0.4433, 0.2071]], "relaxed_in": "r²SCAN", "starting_structure": "a calculated one from the Alexandria database"}, "values": {"largest_longitudinal_e_C_per_m2": 0.39, "largest_longitudinal_d_pC_per_N": 3.2, "largest_shear_d_pC_per_N": 5.3, "size_of_hydrostatic_d_pC_per_N": 1.1, "largest_longitudinal_g_mV_m_per_N": 20.4, "largest_thickness_coupling_k2_percent": 0.5, "largest_shear_thickness_coupling_k2_percent": 0.8, "largest_clamped_film_e31f_C_per_m2": 0.37, "largest_harvesting_figure_GPa": 0.89, "e_C_per_m2": {"e11": 0.24, "e12": 0.07, "e13": -0.04, "e15": 0.2, "e24": -0.21, "e26": 0.02, "e31": 0.14, "e32": -0.3, "e33": -0.16, "e35": 0.13}, "d_pC_per_N": {"d11": 1.5, "d12": -0.4, "d13": -0.4, "d15": 3.1, "d24": -2.9, "d26": 0.5, "d31": 2.0, "d32": -2.4, "d33": -0.5, "d35": 2.3}, "elastic_constants_GPa": {"C11": 220, "C12": 105, "C13": 86.9, "C22": 209, "C23": 78.1, "C33": 224, "C44": 73.5, "C55": 63.3, "C66": 70.7, "C15": -1.1, "C25": 10.8, "C35": -14.1, "C46": 5.8}}, "ground_state": {"method": "r²SCAN", "program": "dft", "energy_above_hull_meV_per_atom": 0, "magnetic_order": "none"}, "notes_on_the_results": {"notes": ["The longitudinal e is largest in size along (x, y, z) = (0.90, 0.00, 0.44), at +0.39 C/m². Of that, +0.12 comes from the electrons with the atoms held, and +0.27 from the atoms' shifts, to which the vibration at 118 cm⁻¹ (60% Sr, 20% La and 14% O, by kinetic energy) gives +0.33.", "A plate's most nearly longitudinal thickness vibration has a coupling k² of up to 0.5%, with the plate's normal along (x, y, z) = (0.89, 0.00, 0.45). Along it, the static permittivity with the cell held is 17.5, and the stiffness against stretching is 212 GPa. A shear thickness vibration's k² is up to 0.8%, with the normal along (x, y, z) = (0.48, 0.45, 0.75). Its motion is along (x, y, z) = (−0.63, 0.76, −0.14), with an e of 0.27 C/m² in size and a stiffness at zero field of 58.1 GPa. The static permittivity along that normal is 17.9.", "In a film that its substrate holds in the plane, the transverse coefficient e₃₁,f, which is the charge on its faces for a stretch in the plane, is up to 0.37 C/m² in size, with the film's normal along (x, y, z) = (0.88, 0.00, 0.47). With that normal, e₃₁,f is −0.37 C/m² for a stretch along (x, y, z) = (−0.47, 0.00, 0.88), against −0.28 for one across that. Of the −0.37, −0.07 comes from the electrons with the atoms held, and −0.30 from the atoms' shifts, to which the vibration at 118 cm⁻¹ (60% Sr, 20% La and 14% O, by kinetic energy) gives −0.21. The harvesting figure e₃₁,f²/ε is up to 0.89 GPa, with the normal along (x, y, z) = (0.88, 0.00, 0.47), where the film's relative permittivity is 17.6.", "In size, the largest longitudinal d is 3.2 pC/N, along (x, y, z) = (0.85, 0.00, 0.52). The largest voltage coefficient g of a plate with electrodes on its faces, which is d over the free crystal's permittivity, both along its normal, is 20.4 mV m/N, along (x, y, z) = (0.87, 0.00, 0.49). The largest shear coefficient of any cut is 5.3 pC/N in size, with the field along (x, y, z) = (0.48, 0.48, 0.74), and the shear in a plane that contains the field. The hydrostatic coefficient, which is the polarisation that an equal pressure on all sides gives, is 1.1 pC/N in size."]}, "run_times": {"this_property": ["r²SCAN DFPT Γ-point phonons, permittivity and Born charges with their ground state (20 atoms, 36 k-points, further k-points of its own for the field's response): 54 s on 16 vCPUs (AMD EPYC).", "r²SCAN single point with Berry-phase polarisation, 5 runs (20 atoms, 75 k-points): 29 to 40 s each on 4 vCPUs (Intel Xeon), summing to 3.0 min.", "r²SCAN single point with Berry-phase polarisation, 4 runs (20 atoms, 75 k-points): 13 to 17 s each on 16 vCPUs (AMD EPYC), summing to 58 s.", "Together these used 42 vCPU-minutes."]}}